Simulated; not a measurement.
{"formula": "CdS", "space_group": "P6_3mc", "property": "the electronic and static permittivities, Born charges and optical vibrations at Γ", "method": {"name": "the dielectric response, starting from the crystal as relaxed in B3LYP", "program": "our DFT code", "run_in": "B3LYP", "by_quantity": ["birefringence: B3LYP, of the electrons alone, at long wavelengths; in size", "refractive index: B3LYP, of the electrons alone, at long wavelengths"], "in_general": "Perturbation theory gives the electronic permittivity and, except in most magnets, the Born charges. Where it can't take the ground state's functional, another stands in. Harmonic vibrations give the ions' part. Against measurements, r²SCAN's electronic permittivity was typically 5% off (HSE06's 2%), at worst 31% high or 66% low, and the top frequency 3%. Across 120 crystals, r²SCAN's static permittivity was typically 4% off below 20, and 21% above. Our DFT code gives the electrons' response and force constants. A repeat uses VASP. Our own scripts take slopes where runs give only forces or Berry phases, impose symmetry and sum rules, find the modes, and apply Gonze and Lee's formulas."}, "caution": "Some of these results are doubtful; see the notes after them.", "structure": {"cell": {"a": 4.227, "c": 6.885}, "sites": [["Cd", "2b", "1/3", "2/3", 0], ["S", "2b", "1/3", "2/3", 0.3763]], "relaxed_in": "B3LYP", "starting_structure": "a measured one from the Crystallography Open Database"}, "values": {"electronic_permittivity": 5.24, "static_permittivity": 9.3, "refractive_index": 2.289, "birefringence": 0.015, "lowest_optical_vibration_at_Γ_in_cm⁻¹": 48, "highest_vibration_at_Γ_without_the_longitudinal_shift_in_cm⁻¹": 285, "highest_vibration_at_Γ_with_the_longitudinal_shift_in_cm⁻¹": 287}, "notes_on_the_results": {"notes": ["Our DFT code calculated the response to a field and the vibrations at Γ by perturbation theory in B3LYP, for the relaxed crystal. The field's k-mesh was a little too coarse. So the response is corrected by two thirds of the change that r²SCAN shows from that mesh to a converged one, since HSE06's electronic permittivity changed by about that share in our tests. Uncorrected, its mean is 5.15.", "Electronic permittivity ε∞, with the ions held: 5.22 in the plane of a and b and 5.29 along c, with a mean of 5.24. Well below the gap and above the vibrations, the mean gives a refractive index of 2.289, and the birefringence is 0.015, with the higher index for a field along c.", "Born charges in e, as means over directions: Cd +2.25, S −2.25. For a shift and a field along c they are +2.30 and −2.30.", "Static permittivity, with the ions free and the cell held: 9.11 in the plane of a and b and 9.76 along c, with a mean of 9.33. Of the 4.09 that the ions add to the mean, 2.60 comes from the vibration at 217 cm⁻¹ (kinetic energy 78% S and 22% Cd) and 1.49 from that at 210 cm⁻¹ (78% S and 22% Cd). The polar vibrations' mean frequency, weighted by what each adds and taken over inverse squares, is 214 cm⁻¹.", "Optical vibrations at Γ, without the longitudinal shift, in cm⁻¹: 48 (×2), 132, 210*, 217* (×2), 229 (×2), 285. Those marked * are infrared-active. The lowest one's kinetic energy is 85% Cd and 15% S, and the highest one's 98% S. With the field that a long polar wave brings, the highest frequency in any direction is 287 cm⁻¹, and that vibration's kinetic energy is 78% S and 22% Cd."], "on_the_method": {"caveats": ["Our DFT code calculated the response to a field and the vibrations at Γ by perturbation theory in B3LYP, for the relaxed crystal. The field's k-mesh was a little too coarse. So the response is corrected by two thirds of the change that r²SCAN shows from that mesh to a converged one, since HSE06's electronic permittivity changed by about that share in our tests."]}}, "run_times": {"this_calculation": ["Our DFT code, B3LYP DFPT Γ-point phonons with their ground state (4 atoms, 196 k-points): 2.0 min on 32 vCPUs (Intel Xeon).", "Our DFT code, B3LYP single point (4 atoms, 75 k-points): 20 s on 16 vCPUs (Intel Xeon).", "Our DFT code, B3LYP DFPT permittivity and Born charges with their ground state (4 atoms, 75 k-points): 52 s on 16 vCPUs (Intel Xeon).", "Our DFT code, r²SCAN DFPT permittivity and Born charges with their ground state, 2 runs (4 atoms): 16 s (75 k-points) and 77 s (196 k-points, 600-point k-mesh for the field's response in a reduced basis) on 4 vCPUs.", "Together these used 88 vCPU-minutes."]}}